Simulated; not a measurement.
{"formula": "Mg30CrVO32", "space_group": "P4/mmm", "property": "effective masses", "method": {"name": "r²SCAN+U without spin–orbit coupling or phonons, as the bare bands' conductivity masses, averaged over each edge's carriers at 300 K", "program": "The DFT code and BoltzTraP2 26.3.1"}, "notes": ["A carrier's mass is the harmonic mean over directions.", "The distance to the next band is the least at one k-point, among the states within 0.1 eV of the edge.", "A density-of-states mass is that of one band with both spins which would hold as many carriers.", "The moments are held in their order, which a real crystal may have lost at 300 K. Another order, even of nearly the same energy, can halve or double a heavy mass.", "Values are capped at 50 mₑ. A heavier mass is only rough, and the interpolation's noise can make it far too light.", "The calculated cell is nearly 32 copies of a smaller one. That folds the bands, so the next band can be the same one, brought from another wavevector.", "These masses can depend strongly on the U, and with the same U two codes differed by a quarter in one of our tests. Real carriers in such a crystal may hop as small polarons, which are left out.", "The remaining notes are on the crystal's structure and ground state.", "In our tests on oxides, the gap in r²SCAN with a U missed measured ones by 0.5 eV on average, and was about as often too wide as too narrow.", "r²SCAN+U can choose the wrong magnetic order, or give one to a crystal that really has none."], "caution": "Some of these results are doubtful; see the notes after them.", "values": {"electron_mass_mₑ": 2.7, "electron_masses_by_direction_mₑ": {"in the ab plane": 10, "along c": 1.1}, "electron_density_of_states_mass_mₑ": 1.7, "effective_density_of_conduction_states_at_300_K_per_cm3": 5.7e+19, "distance_to_the_next_conduction_band_of_its_spin_eV": 0.38, "distance_to_the_conduction_bottom_of_the_other_spin_eV": 0.34, "hole_mass_mₑ": 39, "hole_masses_by_direction_mₑ": {"in the ab plane": 26, "along c": "over 50"}, "hole_density_of_states_mass_mₑ": 7.8, "effective_density_of_valence_states_at_300_K_per_cm3": 5.5e+20, "distance_to_the_next_valence_band_of_its_spin_eV": 1.54, "distance_to_the_valence_top_of_the_other_spin_eV": 0.98}, "structure": {"cell": {"a": 8.452, "c": 8.394}, "sites": [["Mg", "1a", 0, 0, 0], ["Mg", "1b", 0, 0, 0.5], ["Mg", "2e", 0, 0.5, 0.5], ["Mg", "2f", 0, 0.5, 0], ["Mg", "4j", 0.2493, 0.2493, 0], ["Mg", "4k", 0.2496, 0.2496, 0.5], ["Mg", "8s", 0.2498, 0, 0.2499], ["Mg", "8t", 0.2477, 0.5, 0.2491], ["Cr", "1c", 0.5, 0.5, 0], ["V", "1d", 0.5, 0.5, 0.5], ["O", "2g", 0, 0, 0.2504], ["O", "2h", 0.5, 0.5, 0.2439], ["O", "4i", 0, 0.5, 0.2513], ["O", "4l", 0.2486, 0, 0], ["O", "4m", 0.2495, 0, 0.5], ["O", "4n", 0.2402, 0.5, 0], ["O", "4o", 0.2463, 0.5, 0.5], ["O", "8r", 0.2505, 0.2505, 0.2501]], "relaxed_in": "r²SCAN+U (U = 1 eV on Cr and 1 eV on V)", "starting_structure": "a calculated one from the Materials Project"}, "ground_state": {"method": "r²SCAN+U", "program": "dft", "energy_above_hull_meV_per_atom": 22, "magnetic_order": "ferrimagnetic", "kind_of_order_is_decided_in_this_method": false}, "notes_on_the_results": {"notes": ["Holes: 25.8 mₑ in the ab plane and 32000 along c, with a harmonic mean of 38.7. Their density-of-states mass, that of one band with both spins which would hold as many carriers as all their valleys do, is 7.84 mₑ. At the edge's own wavevector, the next band of its spin lies 1.59 eV lower. Among the states within 0.1 eV of the edge, that vertical distance falls to about 1.54 eV. The other spin's edge lies about 0.98 eV lower.", "The gap of these bands, 1.42 eV, is well under HSE06's, 2.79, but HSE06 can overstate the gaps of such compounds, so either may be the nearer.", "The remaining notes are on the crystal's structure and ground state.", "The lowest calculated mixture of competing phases rests on the fitted energy of Cr, with which that metal's compounds are usually off by 0.1 eV for each of its atoms, and seldom by over 0.3. Alloys and other metal-rich compounds of Cr are left out in r²SCAN+U, and one of them might lower the mixture.", "The magnetic order is undecided, since the lowest states are too close to rank with confidence."], "on_the_method": {"known_error": "We have no test on magnets or on bands as narrow as its holes', whose masses depend strongly on the functional and the U, and whose real carriers often hop as small polarons."}}, "run_times": {"this_property": ["r²SCAN+U single point with band energies, 6 runs (64 atoms, 96 k-points, spin-polarised): from 58 s (bands at 18 k-points) to 7.9 min (bands at 320 k-points) on 16 vCPUs, summing to 19 min.", "BoltzTraP2, band interpolation and Boltzmann transport (64 atoms, 4 bands, 224 irreducible k-points): 2 s on 4 vCPUs (Intel Xeon).", "Together these used 5.1 vCPU-hours."]}}